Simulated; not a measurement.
{"formula": "K2Fe2O(AsO4)2", "space_group": "Pnma", "property": "infrared spectrum", "method": {"name": "r²SCAN+U (U = 2.5 eV on Fe), from the harmonic vibrations at Γ and the Born charges, with those charges from Berry phases, and with the electronic permittivity in HSE06", "program": "dft", "known_error": "In our tests of r²SCAN on 200 measured infrared and Raman lines of 41 crystals, half of the frequencies were within 1.6% and nine in ten within 7%, soft ones worst, but no intensity was compared with a measurement; none of those tests was on a magnet."}, "notes": ["By symmetry, the optical modes are 26Ag + 16B1g + 26B2g + 16B3g, seen in Raman spectra alone; 28B1u + 18B2u + 28B3u, seen in infrared spectra alone; and 19Au, seen in neither.", "Only a few kinds of bond are examined in naming a mode's motion, so it may also stretch others.", "The lines are at their harmonic, transverse frequencies. Stability away from Γ wasn't calculated. Intensities are areas, averaged over directions and for a mole of the formula as it's written. A relative one has the largest as 100, and is null where symmetry forbids the line. Brackets give the direction of the field that is absorbed. Only the main shares of the kinetic energy are given.", "The remaining notes are on the crystal's structure and ground state.", "A non-collinear magnetic order, of which none was calculated, may be lower.", "In our tests on oxides, the gap in r²SCAN with a U missed measured ones by 0.5 eV on average, and was about as often too wide as too narrow.", "r²SCAN+U can choose the wrong magnetic order, or give one to a crystal that really has none."], "caution": "Some of these results are doubtful; see the notes after them.", "structure": {"cell": {"a": 8.55, "b": 5.772, "c": 17.908}, "sites": [["K", "4c", 0.0436, 0.25, 0.2337], ["K", "4c", 0.0959, 0.25, 0.6315], ["Fe", "4a", 0, 0, 0], ["Fe", "4c", 0.2146, 0.25, 0.4326], ["As", "4c", 0.183, 0.25, 0.8518], ["As", "4c", 0.3244, 0.25, 0.0592], ["O", "4c", 0.0075, 0.25, 0.4754], ["O", "4c", 0.0448, 0.25, 0.9226], ["O", "4c", 0.0852, 0.25, 0.7728], ["O", "4c", 0.322, 0.25, 0.1518], ["O", "4c", 0.4391, 0.25, 0.4341], ["O", "8d", 0.1984, 0.5128, 0.3616], ["O", "8d", 0.2328, 0.0076, 0.0249]], "relaxed_in": "r²SCAN+U (U = 2.5 eV on Fe)", "starting_structure": "a calculated one from the Materials Project"}, "values": {"infrared_active_lines": 74, "strongest_line_cm-1": 722, "its_intensity_km_per_mol": 1576, "total_intensity_km_per_mol": 9751, "highest_polar_longitudinal_frequency_cm-1": 947, "lines": [{"frequency_cm-1": 26, "symmetry": "B1u (∥ c)", "relative_intensity": 0, "raman_active": false, "kinetic_energy": "As 34%, O 31%, Fe 26%", "motion": "shifts AsO₄ groups"}, {"frequency_cm-1": 28, "symmetry": "Au", "relative_intensity": null, "raman_active": false, "kinetic_energy": "As 31%, O 31%, Fe 29%", "motion": "shifts AsO₄ groups"}, {"frequency_cm-1": 56, "symmetry": "B2u (∥ b)", "relative_intensity": 1, "raman_active": false, "kinetic_energy": "K 67%, O 21%"}, {"frequency_cm-1": 57, "symmetry": "B1g", "relative_intensity": null, "raman_active": true, "kinetic_energy": "K 92%"}, {"frequency_cm-1": 60, "symmetry": "B3u (∥ a)", "relative_intensity": 0, "raman_active": false, "kinetic_energy": "K 35%, O 25%, As 25%"}, {"frequency_cm-1": 61, "symmetry": "Au", "relative_intensity": null, "raman_active": false, "kinetic_energy": "K 81%"}, {"frequency_cm-1": 61, "symmetry": "B3g", "relative_intensity": null, "raman_active": true, "kinetic_energy": "K 94%"}, {"frequency_cm-1": 62, "symmetry": "Ag", "relative_intensity": null, "raman_active": true, "kinetic_energy": "K 93%"}, {"frequency_cm-1": 66, "symmetry": "B3u (∥ a)", "relative_intensity": 1, "raman_active": false, "kinetic_energy": "K 47%, O 19%, As 18%"}, {"frequency_cm-1": 67, "symmetry": "Ag", "relative_intensity": null, "raman_active": true, "kinetic_energy": "O 32%, As 31%, K 26%"}, {"frequency_cm-1": 69, "symmetry": "Au", "relative_intensity": null, "raman_active": false, "kinetic_energy": "O 45%, As 21%, K 21%"}, {"frequency_cm-1": 70, "symmetry": "B1g", "relative_intensity": null, "raman_active": true, "kinetic_energy": "O 48%, As 31%, Fe 21%"}, {"frequency_cm-1": 71, "symmetry": "B2g", "relative_intensity": null, "raman_active": true, "kinetic_energy": "K 37%, O 28%, As 24%"}, {"frequency_cm-1": 78, "symmetry": "B3g", "relative_intensity": null, "raman_active": true, "kinetic_energy": "As 36%, O 35%, Fe 25%", "motion": "shifts AsO₄ groups"}, {"frequency_cm-1": 79, "symmetry": "B1u (∥ c)", "relative_intensity": 2, "raman_active": false, "kinetic_energy": "K 51%, O 20%, Fe 17%"}, {"frequency_cm-1": 81, "symmetry": "B3u (∥ a)", "relative_intensity": 0, "raman_active": false, "kinetic_energy": "O 37%, As 26%, K 22%"}, {"frequency_cm-1": 89, "symmetry": "B2u (∥ b)", "relative_intensity": 6, "raman_active": false, "kinetic_energy": "As 31%, O 27%, Fe 23%"}, {"frequency_cm-1": 91, "symmetry": "B1u (∥ c)", "relative_intensity": 3, "raman_active": false, "kinetic_energy": "K 43%, O 28%, As 25%"}, {"frequency_cm-1": 93, "symmetry": "B2g", "relative_intensity": null, "raman_active": true, "kinetic_energy": "K 40%, As 31%, O 24%"}, {"frequency_cm-1": 94, "symmetry": "Ag", "relative_intensity": null, "raman_active": true, "kinetic_energy": "K 79%"}, {"frequency_cm-1": 98, "symmetry": "B2u (∥ b)", "relative_intensity": 0, "raman_active": false, "kinetic_energy": "O 80%", "motion": "turns AsO₄ groups"}, {"frequency_cm-1": 98, "symmetry": "B3g", "relative_intensity": null, "raman_active": true, "kinetic_energy": "O 47%, K 34%"}, {"frequency_cm-1": 100, "symmetry": "Ag", "relative_intensity": null, "raman_active": true, "kinetic_energy": "K 50%, As 24%, O 21%"}, {"frequency_cm-1": 100, "symmetry": "Au", "relative_intensity": null, "raman_active": false, "kinetic_energy": "O 68%", "motion": "turns AsO₄ groups"}, {"frequency_cm-1": 101, "symmetry": "B3u (∥ a)", "relative_intensity": 0, "raman_active": false, "kinetic_energy": "K 77%"}, {"frequency_cm-1": 102, "symmetry": "B3u (∥ a)", "relative_intensity": 0, "raman_active": false, "kinetic_energy": "K 87%"}, {"frequency_cm-1": 103, "symmetry": "B2g", "relative_intensity": null, "raman_active": true, "kinetic_energy": "K 58%, As 21%, O 20%"}, {"frequency_cm-1": 104, "symmetry": "B1g", "relative_intensity": null, "raman_active": true, "kinetic_energy": "O 71%, As 15%", "motion": "turns AsO₄ groups"}, {"frequency_cm-1": 105, "symmetry": "B2g", "relative_intensity": null, "raman_active": true, "kinetic_energy": "K 77%"}, {"frequency_cm-1": 107, "symmetry": "B1u (∥ c)", "relative_intensity": 2, "raman_active": false, "kinetic_energy": "K 80%"}, {"frequency_cm-1": 110, "symmetry": "B1g", "relative_intensity": null, "raman_active": true, "kinetic_energy": "K 57%, O 24%, As 20%"}, {"frequency_cm-1": 112, "symmetry": "B3g", "relative_intensity": null, "raman_active": true, "kinetic_energy": "O 67%, As 17%"}, {"frequency_cm-1": 118, "symmetry": "B1u (∥ c)", "relative_intensity": 2, "raman_active": false, "kinetic_energy": "K 65%"}, {"frequency_cm-1": 119, "symmetry": "Ag", "relative_intensity": null, "raman_active": true, "kinetic_energy": "O 35%, K 32%, As 31%"}, {"frequency_cm-1": 130, "symmetry": "B3u (∥ a)", "relative_intensity": 2, "raman_active": false, "kinetic_energy": "As 40%, O 24%, Fe 20%", "motion": "shifts AsO₄ groups"}, {"frequency_cm-1": 130, "symmetry": "Ag", "relative_intensity": null, "raman_active": true, "kinetic_energy": "K 44%, O 28%, As 19%"}, {"frequency_cm-1": 131, "symmetry": "B2u (∥ b)", "relative_intensity": 0, "raman_active": false, "kinetic_energy": "Fe 67%, O 27%"}, {"frequency_cm-1": 132, "symmetry": "Au", "relative_intensity": null, "raman_active": false, "kinetic_energy": "Fe 78%, O 15%"}, {"frequency_cm-1": 135, "symmetry": "B2g", "relative_intensity": null, "raman_active": true, "kinetic_energy": "K 58%, O 27%"}, {"frequency_cm-1": 135, "symmetry": "B2u (∥ b)", "relative_intensity": 5, "raman_active": false, "kinetic_energy": "K 69%, O 16%"}, {"frequency_cm-1": 136, "symmetry": "Au", "relative_intensity": null, "raman_active": false, "kinetic_energy": "K 67%, O 20%"}, {"frequency_cm-1": 137, "symmetry": "B1u (∥ c)", "relative_intensity": 1, "raman_active": false, "kinetic_energy": "K 41%, As 23%, O 22%"}, {"frequency_cm-1": 145, "symmetry": "B3g", "relative_intensity": null, "raman_active": true, "kinetic_energy": "O 57%, K 36%"}, {"frequency_cm-1": 149, "symmetry": "B2g", "relative_intensity": null, "raman_active": true, "kinetic_energy": "K 71%"}, {"frequency_cm-1": 151, "symmetry": "B1g", "relative_intensity": null, "raman_active": true, "kinetic_energy": "O 60%, K 31%"}, {"frequency_cm-1": 154, "symmetry": "B3u (∥ a)", "relative_intensity": 0, "raman_active": false, "kinetic_energy": "K 52%, O 32%"}, {"frequency_cm-1": 155, "symmetry": "B2g", "relative_intensity": null, "raman_active": true, "kinetic_energy": "O 48%, As 35%", "motion": "shifts AsO₄ groups"}, {"frequency_cm-1": 158, "symmetry": "B2u (∥ b)", "relative_intensity": 0, "raman_active": false, "kinetic_energy": "O 66%, Fe 22%"}, {"frequency_cm-1": 162, "symmetry": "Ag", "relative_intensity": null, "raman_active": true, "kinetic_energy": "O 57%, As 23%"}, {"frequency_cm-1": 163, "symmetry": "B1u (∥ c)", "relative_intensity": 0, "raman_active": false, "kinetic_energy": "K 56%, O 27%"}, {"frequency_cm-1": 164, "symmetry": "Au", "relative_intensity": null, "raman_active": false, "kinetic_energy": "O 69%, Fe 19%"}, {"frequency_cm-1": 171, "symmetry": "B2g", "relative_intensity": null, "raman_active": true, "kinetic_energy": "O 49%, Fe 24%"}, {"frequency_cm-1": 173, "symmetry": "Ag", "relative_intensity": null, "raman_active": true, "kinetic_energy": "K 34%, O 34%, As 21%"}, {"frequency_cm-1": 176, "symmetry": "B1u (∥ c)", "relative_intensity": 0, "raman_active": false, "kinetic_energy": "O 50%, Fe 35%"}, {"frequency_cm-1": 176, "symmetry": "B3u (∥ a)", "relative_intensity": 6, "raman_active": false, "kinetic_energy": "O 46%, Fe 37%"}, {"frequency_cm-1": 176, "symmetry": "Au", "relative_intensity": null, "raman_active": false, "kinetic_energy": "Fe 60%, O 31%"}, {"frequency_cm-1": 178, "symmetry": "B2u (∥ b)", "relative_intensity": 5, "raman_active": false, "kinetic_energy": "Fe 56%, O 33%"}, {"frequency_cm-1": 179, "symmetry": "B3g", "relative_intensity": null, "raman_active": true, "kinetic_energy": "O 50%, As 24%, K 16%"}, {"frequency_cm-1": 181, "symmetry": "B1g", "relative_intensity": null, "raman_active": true, "kinetic_energy": "O 54%, As 22%"}, {"frequency_cm-1": 185, "symmetry": "B2u (∥ b)", "relative_intensity": 0, "raman_active": false, "kinetic_energy": "Fe 57%, O 37%"}, {"frequency_cm-1": 185, "symmetry": "Au", "relative_intensity": null, "raman_active": false, "kinetic_energy": "Fe 53%, O 43%"}, {"frequency_cm-1": 186, "symmetry": "B1u (∥ c)", "relative_intensity": 0, "raman_active": false, "kinetic_energy": "O 30%, As 28%, Fe 21%"}, {"frequency_cm-1": 195, "symmetry": "B3u (∥ a)", "relative_intensity": 0, "raman_active": false, "kinetic_energy": "K 27%, As 26%, O 25%"}, {"frequency_cm-1": 208, "symmetry": "Ag", "relative_intensity": null, "raman_active": true, "kinetic_energy": "O 31%, Fe 28%, As 26%"}, {"frequency_cm-1": 208, "symmetry": "B2g", "relative_intensity": null, "raman_active": true, "kinetic_energy": "Fe 38%, O 34%, As 24%"}, {"frequency_cm-1": 211, "symmetry": "B3u (∥ a)", "relative_intensity": 0, "raman_active": false, "kinetic_energy": "O 61%, Fe 17%"}, {"frequency_cm-1": 213, "symmetry": "B1u (∥ c)", "relative_intensity": 0, "raman_active": false, "kinetic_energy": "O 57%, Fe 23%"}, {"frequency_cm-1": 216, "symmetry": "B2g", "relative_intensity": null, "raman_active": true, "kinetic_energy": "O 50%, Fe 34%"}, {"frequency_cm-1": 217, "symmetry": "Ag", "relative_intensity": null, "raman_active": true, "kinetic_energy": "Fe 37%, As 36%, O 26%"}, {"frequency_cm-1": 219, "symmetry": "Ag", "relative_intensity": null, "raman_active": true, "kinetic_energy": "O 55%, Fe 23%"}, {"frequency_cm-1": 222, "symmetry": "B1g", "relative_intensity": null, "raman_active": true, "kinetic_energy": "O 56%, Fe 37%"}, {"frequency_cm-1": 224, "symmetry": "B3g", "relative_intensity": null, "raman_active": true, "kinetic_energy": "O 57%, Fe 35%"}, {"frequency_cm-1": 228, "symmetry": "B2u (∥ b)", "relative_intensity": 13, "raman_active": false, "kinetic_energy": "O 61%, Fe 25%"}, {"frequency_cm-1": 228, "symmetry": "Au", "relative_intensity": null, "raman_active": false, "kinetic_energy": "O 60%, Fe 27%"}, {"frequency_cm-1": 235, "symmetry": "B2g", "relative_intensity": null, "raman_active": true, "kinetic_energy": "As 32%, O 28%, K 26%"}, {"frequency_cm-1": 241, "symmetry": "Au", "relative_intensity": null, "raman_active": false, "kinetic_energy": "O 55%, Fe 39%"}, {"frequency_cm-1": 241, "symmetry": "B3u (∥ a)", "relative_intensity": 0, "raman_active": false, "kinetic_energy": "O 52%, Fe 31%"}, {"frequency_cm-1": 242, "symmetry": "B2u (∥ b)", "relative_intensity": 22, "raman_active": false, "kinetic_energy": "O 54%, Fe 40%"}, {"frequency_cm-1": 243, "symmetry": "B1u (∥ c)", "relative_intensity": 4, "raman_active": false, "kinetic_energy": "O 51%, Fe 33%"}, {"frequency_cm-1": 261, "symmetry": "B3g", "relative_intensity": null, "raman_active": true, "kinetic_energy": "O 94%", "motion": "turns AsO₄ groups"}, {"frequency_cm-1": 261, "symmetry": "B1g", "relative_intensity": null, "raman_active": true, "kinetic_energy": "O 95%", "motion": "turns AsO₄ groups"}, {"frequency_cm-1": 289, "symmetry": "B1u (∥ c)", "relative_intensity": 0, "raman_active": false, "kinetic_energy": "Fe 51%, O 47%"}, {"frequency_cm-1": 290, "symmetry": "B3u (∥ a)", "relative_intensity": 7, "raman_active": false, "kinetic_energy": "Fe 55%, O 43%"}, {"frequency_cm-1": 296, "symmetry": "B2u (∥ b)", "relative_intensity": 5, "raman_active": false, "kinetic_energy": "O 83%"}, {"frequency_cm-1": 296, "symmetry": "Au", "relative_intensity": null, "raman_active": false, "kinetic_energy": "O 82%"}, {"frequency_cm-1": 299, "symmetry": "B1g", "relative_intensity": null, "raman_active": true, "kinetic_energy": "O 87%"}, {"frequency_cm-1": 299, "symmetry": "B3g", "relative_intensity": null, "raman_active": true, "kinetic_energy": "O 87%"}, {"frequency_cm-1": 305, "symmetry": "B2g", "relative_intensity": null, "raman_active": true, "kinetic_energy": "O 62%, As 23%"}, {"frequency_cm-1": 305, "symmetry": "Ag", "relative_intensity": null, "raman_active": true, "kinetic_energy": "O 60%, As 24%"}, {"frequency_cm-1": 306, "symmetry": "B3u (∥ a)", "relative_intensity": 1, "raman_active": false, "kinetic_energy": "Fe 50%, O 42%"}, {"frequency_cm-1": 311, "symmetry": "B1u (∥ c)", "relative_intensity": 0, "raman_active": false, "kinetic_energy": "Fe 52%, O 32%, As 15%"}, {"frequency_cm-1": 321, "symmetry": "B1u (∥ c)", "relative_intensity": 5, "raman_active": false, "kinetic_energy": "O 67%, As 17%, Fe 16%", "motion": "bends AsO₄ groups"}, {"frequency_cm-1": 323, "symmetry": "B3u (∥ a)", "relative_intensity": 1, "raman_active": false, "kinetic_energy": "O 62%, As 23%, Fe 15%"}, {"frequency_cm-1": 333, "symmetry": "Ag", "relative_intensity": null, "raman_active": true, "kinetic_energy": "O 85%", "motion": "bends AsO₄ groups"}, {"frequency_cm-1": 338, "symmetry": "B2g", "relative_intensity": null, "raman_active": true, "kinetic_energy": "O 84%", "motion": "bends AsO₄ groups"}, {"frequency_cm-1": 338, "symmetry": "Au", "relative_intensity": null, "raman_active": false, "kinetic_energy": "O 90%", "motion": "bends AsO₄ groups"}, {"frequency_cm-1": 339, "symmetry": "B2u (∥ b)", "relative_intensity": 5, "raman_active": false, "kinetic_energy": "O 90%", "motion": "bends AsO₄ groups"}, {"frequency_cm-1": 343, "symmetry": "Ag", "relative_intensity": null, "raman_active": true, "kinetic_energy": "O 76%, As 21%", "motion": "bends AsO₄ groups"}, {"frequency_cm-1": 344, "symmetry": "B1g", "relative_intensity": null, "raman_active": true, "kinetic_energy": "O 85%", "motion": "bends AsO₄ groups"}, {"frequency_cm-1": 345, "symmetry": "B3g", "relative_intensity": null, "raman_active": true, "kinetic_energy": "O 86%", "motion": "bends AsO₄ groups"}, {"frequency_cm-1": 347, "symmetry": "B2g", "relative_intensity": null, "raman_active": true, "kinetic_energy": "O 79%, As 19%", "motion": "bends AsO₄ groups"}, {"frequency_cm-1": 358, "symmetry": "B1u (∥ c)", "relative_intensity": 0, "raman_active": false, "kinetic_energy": "O 52%, Fe 25%, As 22%"}, {"frequency_cm-1": 358, "symmetry": "B3u (∥ a)", "relative_intensity": 17, "raman_active": false, "kinetic_energy": "O 54%, Fe 25%, As 21%"}, {"frequency_cm-1": 368, "symmetry": "B3u (∥ a)", "relative_intensity": 17, "raman_active": false, "kinetic_energy": "O 77%", "motion": "bends AsO₄ groups"}, {"frequency_cm-1": 369, "symmetry": "B1u (∥ c)", "relative_intensity": 0, "raman_active": false, "kinetic_energy": "O 77%", "motion": "bends AsO₄ groups"}, {"frequency_cm-1": 385, "symmetry": "Ag", "relative_intensity": null, "raman_active": true, "kinetic_energy": "O 86%", "motion": "bends AsO₄ groups"}, {"frequency_cm-1": 386, "symmetry": "B2g", "relative_intensity": null, "raman_active": true, "kinetic_energy": "O 87%", "motion": "bends AsO₄ groups"}, {"frequency_cm-1": 395, "symmetry": "B3g", "relative_intensity": null, "raman_active": true, "kinetic_energy": "O 91%", "motion": "bends AsO₄ groups"}, {"frequency_cm-1": 395, "symmetry": "B1g", "relative_intensity": null, "raman_active": true, "kinetic_energy": "O 93%", "motion": "bends AsO₄ groups"}, {"frequency_cm-1": 396, "symmetry": "Au", "relative_intensity": null, "raman_active": false, "kinetic_energy": "O 79%", "motion": "bends AsO₄ groups"}, {"frequency_cm-1": 397, "symmetry": "B2u (∥ b)", "relative_intensity": 26, "raman_active": false, "kinetic_energy": "O 79%", "motion": "bends AsO₄ groups"}, {"frequency_cm-1": 398, "symmetry": "B1u (∥ c)", "relative_intensity": 16, "raman_active": false, "kinetic_energy": "O 61%, Fe 36%"}, {"frequency_cm-1": 409, "symmetry": "B3g", "relative_intensity": null, "raman_active": true, "kinetic_energy": "O 79%, As 15%", "motion": "stretches Fe–O"}, {"frequency_cm-1": 410, "symmetry": "B1g", "relative_intensity": null, "raman_active": true, "kinetic_energy": "O 78%, As 16%", "motion": "stretches Fe–O"}, {"frequency_cm-1": 411, "symmetry": "Ag", "relative_intensity": null, "raman_active": true, "kinetic_energy": "O 88%"}, {"frequency_cm-1": 412, "symmetry": "B2g", "relative_intensity": null, "raman_active": true, "kinetic_energy": "O 88%"}, {"frequency_cm-1": 416, "symmetry": "B3u (∥ a)", "relative_intensity": 0, "raman_active": false, "kinetic_energy": "O 57%, Fe 36%"}, {"frequency_cm-1": 419, "symmetry": "Au", "relative_intensity": null, "raman_active": false, "kinetic_energy": "O 74%, Fe 17%", "motion": "stretches Fe–O"}, {"frequency_cm-1": 419, "symmetry": "B2u (∥ b)", "relative_intensity": 42, "raman_active": false, "kinetic_energy": "O 74%, Fe 17%", "motion": "stretches Fe–O"}, {"frequency_cm-1": 428, "symmetry": "B3u (∥ a)", "relative_intensity": 61, "raman_active": false, "kinetic_energy": "O 83%", "motion": "bends AsO₄ groups"}, {"frequency_cm-1": 428, "symmetry": "B1u (∥ c)", "relative_intensity": 0, "raman_active": false, "kinetic_energy": "O 86%", "motion": "bends AsO₄ groups"}, {"frequency_cm-1": 438, "symmetry": "Ag", "relative_intensity": null, "raman_active": true, "kinetic_energy": "O 94%", "motion": "bends AsO₄ groups"}, {"frequency_cm-1": 438, "symmetry": "B2g", "relative_intensity": null, "raman_active": true, "kinetic_energy": "O 95%", "motion": "bends AsO₄ groups"}, {"frequency_cm-1": 441, "symmetry": "B3g", "relative_intensity": null, "raman_active": true, "kinetic_energy": "O 83%, As 15%", "motion": "bends AsO₄ groups"}, {"frequency_cm-1": 441, "symmetry": "B1g", "relative_intensity": null, "raman_active": true, "kinetic_energy": "O 83%, As 15%", "motion": "bends AsO₄ groups"}, {"frequency_cm-1": 450, "symmetry": "B1u (∥ c)", "relative_intensity": 1, "raman_active": false, "kinetic_energy": "O 80%", "motion": "bends AsO₄ groups"}, {"frequency_cm-1": 451, "symmetry": "B3u (∥ a)", "relative_intensity": 0, "raman_active": false, "kinetic_energy": "O 75%", "motion": "bends AsO₄ groups"}, {"frequency_cm-1": 451, "symmetry": "B2u (∥ b)", "relative_intensity": 4, "raman_active": false, "kinetic_energy": "O 67%, As 18%", "motion": "stretches Fe–O"}, {"frequency_cm-1": 451, "symmetry": "Au", "relative_intensity": null, "raman_active": false, "kinetic_energy": "O 67%, As 18%", "motion": "stretches Fe–O"}, {"frequency_cm-1": 474, "symmetry": "Ag", "relative_intensity": null, "raman_active": true, "kinetic_energy": "O 81%", "motion": "bends AsO₄ groups"}, {"frequency_cm-1": 477, "symmetry": "B1u (∥ c)", "relative_intensity": 13, "raman_active": false, "kinetic_energy": "O 64%, As 19%, Fe 16%", "motion": "bends AsO₄ groups"}, {"frequency_cm-1": 479, "symmetry": "B2g", "relative_intensity": null, "raman_active": true, "kinetic_energy": "O 81%", "motion": "bends AsO₄ groups"}, {"frequency_cm-1": 487, "symmetry": "B3u (∥ a)", "relative_intensity": 3, "raman_active": false, "kinetic_energy": "O 72%, As 16%", "motion": "bends AsO₄ groups"}, {"frequency_cm-1": 500, "symmetry": "Ag", "relative_intensity": null, "raman_active": true, "kinetic_energy": "O 81%", "motion": "bends AsO₄ groups"}, {"frequency_cm-1": 504, "symmetry": "B2g", "relative_intensity": null, "raman_active": true, "kinetic_energy": "O 80%", "motion": "bends AsO₄ groups"}, {"frequency_cm-1": 513, "symmetry": "Au", "relative_intensity": null, "raman_active": false, "kinetic_energy": "O 91%", "motion": "stretches Fe–O"}, {"frequency_cm-1": 513, "symmetry": "B2u (∥ b)", "relative_intensity": 10, "raman_active": false, "kinetic_energy": "O 91%", "motion": "stretches Fe–O"}, {"frequency_cm-1": 517, "symmetry": "B1u (∥ c)", "relative_intensity": 0, "raman_active": false, "kinetic_energy": "O 69%, Fe 25%", "motion": "stretches Fe–O"}, {"frequency_cm-1": 518, "symmetry": "B3u (∥ a)", "relative_intensity": 6, "raman_active": false, "kinetic_energy": "O 72%, Fe 23%", "motion": "stretches Fe–O"}, {"frequency_cm-1": 553, "symmetry": "B3g", "relative_intensity": null, "raman_active": true, "kinetic_energy": "O 96%", "motion": "stretches Fe–O"}, {"frequency_cm-1": 553, "symmetry": "B1g", "relative_intensity": null, "raman_active": true, "kinetic_energy": "O 96%", "motion": "stretches Fe–O"}, {"frequency_cm-1": 572, "symmetry": "Ag", "relative_intensity": null, "raman_active": true, "kinetic_energy": "O 87%", "motion": "stretches Fe–O"}, {"frequency_cm-1": 572, "symmetry": "B2g", "relative_intensity": null, "raman_active": true, "kinetic_energy": "O 87%", "motion": "stretches Fe–O"}, {"frequency_cm-1": 589, "symmetry": "B1u (∥ c)", "relative_intensity": 5, "raman_active": false, "kinetic_energy": "O 76%, Fe 23%", "motion": "stretches Fe–O"}, {"frequency_cm-1": 593, "symmetry": "B3u (∥ a)", "relative_intensity": 15, "raman_active": false, "kinetic_energy": "O 76%, Fe 23%", "motion": "stretches Fe–O"}, {"frequency_cm-1": 722, "symmetry": "Au", "relative_intensity": null, "raman_active": false, "kinetic_energy": "O 82%, As 18%", "motion": "stretches As–O antisymmetrically"}, {"frequency_cm-1": 722, "symmetry": "B2u (∥ b)", "relative_intensity": 100, "raman_active": false, "kinetic_energy": "O 82%, As 18%", "motion": "stretches As–O antisymmetrically"}, {"frequency_cm-1": 723, "symmetry": "B3g", "relative_intensity": null, "raman_active": true, "kinetic_energy": "O 82%, As 18%", "motion": "stretches As–O antisymmetrically"}, {"frequency_cm-1": 723, "symmetry": "B1g", "relative_intensity": null, "raman_active": true, "kinetic_energy": "O 82%, As 18%", "motion": "stretches As–O antisymmetrically"}, {"frequency_cm-1": 725, "symmetry": "B1u (∥ c)", "relative_intensity": 5, "raman_active": false, "kinetic_energy": "O 86%", "motion": "stretches As–O antisymmetrically"}, {"frequency_cm-1": 725, "symmetry": "Au", "relative_intensity": null, "raman_active": false, "kinetic_energy": "O 83%, As 17%", "motion": "stretches As–O antisymmetrically"}, {"frequency_cm-1": 726, "symmetry": "B2u (∥ b)", "relative_intensity": 0, "raman_active": false, "kinetic_energy": "O 83%, As 17%", "motion": "stretches As–O antisymmetrically"}, {"frequency_cm-1": 727, "symmetry": "B3u (∥ a)", "relative_intensity": 53, "raman_active": false, "kinetic_energy": "O 86%", "motion": "stretches As–O antisymmetrically"}, {"frequency_cm-1": 745, "symmetry": "Ag", "relative_intensity": null, "raman_active": true, "kinetic_energy": "O 87%", "motion": "stretches As–O antisymmetrically"}, {"frequency_cm-1": 747, "symmetry": "B2g", "relative_intensity": null, "raman_active": true, "kinetic_energy": "O 87%", "motion": "stretches As–O antisymmetrically"}, {"frequency_cm-1": 750, "symmetry": "B3g", "relative_intensity": null, "raman_active": true, "kinetic_energy": "O 84%, As 15%", "motion": "stretches As–O antisymmetrically"}, {"frequency_cm-1": 750, "symmetry": "B1g", "relative_intensity": null, "raman_active": true, "kinetic_energy": "O 84%, As 15%", "motion": "stretches As–O antisymmetrically"}, {"frequency_cm-1": 778, "symmetry": "B1u (∥ c)", "relative_intensity": 30, "raman_active": false, "kinetic_energy": "O 91%", "motion": "stretches As–O"}, {"frequency_cm-1": 797, "symmetry": "B3u (∥ a)", "relative_intensity": 5, "raman_active": false, "kinetic_energy": "O 92%", "motion": "stretches As–O"}, {"frequency_cm-1": 798, "symmetry": "Ag", "relative_intensity": null, "raman_active": true, "kinetic_energy": "O 89%", "motion": "stretches As–O"}, {"frequency_cm-1": 801, "symmetry": "B2g", "relative_intensity": null, "raman_active": true, "kinetic_energy": "O 88%", "motion": "stretches As–O"}, {"frequency_cm-1": 807, "symmetry": "B3u (∥ a)", "relative_intensity": 5, "raman_active": false, "kinetic_energy": "O 94%", "motion": "stretches As–O"}, {"frequency_cm-1": 809, "symmetry": "B1u (∥ c)", "relative_intensity": 2, "raman_active": false, "kinetic_energy": "O 94%", "motion": "stretches As–O"}, {"frequency_cm-1": 810, "symmetry": "Ag", "relative_intensity": null, "raman_active": true, "kinetic_energy": "O 92%", "motion": "stretches As–O"}, {"frequency_cm-1": 812, "symmetry": "B2g", "relative_intensity": null, "raman_active": true, "kinetic_energy": "O 94%", "motion": "stretches As–O"}, {"frequency_cm-1": 857, "symmetry": "Ag", "relative_intensity": null, "raman_active": true, "kinetic_energy": "O 95%", "motion": "stretches As–O"}, {"frequency_cm-1": 857, "symmetry": "B2g", "relative_intensity": null, "raman_active": true, "kinetic_energy": "O 95%", "motion": "stretches As–O"}, {"frequency_cm-1": 877, "symmetry": "B1u (∥ c)", "relative_intensity": 25, "raman_active": false, "kinetic_energy": "O 81%, As 19%", "motion": "stretches As–O antisymmetrically"}, {"frequency_cm-1": 877, "symmetry": "B3u (∥ a)", "relative_intensity": 34, "raman_active": false, "kinetic_energy": "O 90%", "motion": "stretches As–O"}, {"frequency_cm-1": 879, "symmetry": "B1u (∥ c)", "relative_intensity": 0, "raman_active": false, "kinetic_energy": "O 91%", "motion": "stretches As–O"}, {"frequency_cm-1": 888, "symmetry": "Ag", "relative_intensity": null, "raman_active": true, "kinetic_energy": "O 82%, As 18%", "motion": "stretches As–O antisymmetrically"}, {"frequency_cm-1": 891, "symmetry": "B2g", "relative_intensity": null, "raman_active": true, "kinetic_energy": "O 81%, As 19%", "motion": "stretches As–O antisymmetrically"}, {"frequency_cm-1": 894, "symmetry": "B3u (∥ a)", "relative_intensity": 0, "raman_active": false, "kinetic_energy": "O 82%, As 17%", "motion": "stretches As–O antisymmetrically"}, {"frequency_cm-1": 928, "symmetry": "B1u (∥ c)", "relative_intensity": 13, "raman_active": false, "kinetic_energy": "O 83%, As 17%", "motion": "stretches As–O antisymmetrically"}, {"frequency_cm-1": 928, "symmetry": "Ag", "relative_intensity": null, "raman_active": true, "kinetic_energy": "O 81%, As 19%", "motion": "stretches As–O antisymmetrically"}, {"frequency_cm-1": 929, "symmetry": "B3u (∥ a)", "relative_intensity": 1, "raman_active": false, "kinetic_energy": "O 81%, As 19%", "motion": "stretches As–O antisymmetrically"}, {"frequency_cm-1": 945, "symmetry": "B2g", "relative_intensity": null, "raman_active": true, "kinetic_energy": "O 81%, As 19%", "motion": "stretches As–O antisymmetrically"}]}, "ground_state": {"method": "r²SCAN+U", "program": "dft", "energy_above_hull_meV_per_atom": 0, "magnetic_order": "antiferromagnetic"}, "notes_on_the_results": {"notes": ["Those differ slightly, which adds to the error of any difference between the runs, and can by itself fail a check.", "The field's k-mesh was a little too coarse. So HSE06's response is corrected by half of the change that PBEsol+U shows from that mesh to a converged one, since HSE06's electronic permittivity changed by about that share in our tests. Uncorrected, the mean electronic permittivity is 3.12. In our tests HSE06's electronic permittivity was 5% below the measured one in MnO, and 7 to 25% below PBEsol+U's in four oxides.", "The Born charges, as means over directions and each element's atoms, are 1.26 for K, 3.50 for Fe, 3.65 for As and −1.87 for O. A line's dipole needn't follow from the mean Born charges, since their principal values run from 1.99 to 4.32 for Fe, from 2.76 to 4.70 for As and from −3.95 to −0.93 for O."]}, "run_times": {"this_property": ["r²SCAN+U finite-difference Γ-point phonons with their ground state (60 atoms, 24 k-points, spin-polarised): 51 min on 16 vCPUs (AMD EPYC).", "r²SCAN+U single point with Berry-phase polarisation, 56 runs (60 atoms, 40 k-points, spin-polarised): 35 s to 6.6 min each on 16 vCPUs, summing to 2.0 h.", "HSE06 single point (60 atoms, 6 k-points, spin-polarised): 85 s on 16 vCPUs (AMD EPYC).", "HSE06 DFPT permittivity and Born charges with their ground state (60 atoms, 6 k-points, spin-polarised): 79 min on 32 vCPUs (Intel Xeon).", "PBEsol+U single point, 2 runs (60 atoms, spin-polarised): 10 s (12 k-points) and 1.7 min (60 k-points) on 16 vCPUs.", "PBEsol+U single point with band energies, 2 runs (60 atoms, 60 k-points, spin-polarised): 78 s (bands at 27 k-points) and 1.8 min (bands at 12 k-points) on 16 vCPUs (Intel Xeon).", "PBEsol+U DFPT permittivity and Born charges with their ground state (60 atoms, 6 k-points, spin-polarised): 20 min on 16 vCPUs (Intel Xeon).", "PBEsol+U DFPT permittivity and Born charges with their ground state (60 atoms, 24 k-points, further k-points of its own for the field's response, spin-polarised): 18 min on 16 vCPUs (Intel Xeon).", "Together these used 99 vCPU-hours."]}}